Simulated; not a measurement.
{"formula": "Na3Y3PtO8", "space_group": "R-3m", "property": "effective masses", "method": {"name": "r²SCAN without spin–orbit coupling or phonons, as the bare bands' conductivity masses, averaged over each edge's carriers at 300 K", "program": "The DFT code and BoltzTraP2 26.3.1", "known_error": "We have no test on the edges of a gap that may lie between d levels, whose masses depend strongly on the functional."}, "notes": ["A carrier's mass is the harmonic mean over directions.", "The distance to the next band is the least at one k-point, among the states within 0.1 eV of the edge.", "Spin–orbit coupling on its heavy atoms can change the masses markedly.", "Coordinates of k are in the reciprocal axes of the conventional cell.", "The remaining notes are on the crystal's structure and ground state.", "In our tests on compounds of Rh, Ir, Pd, Pt or Au with oxygen or a halogen, the gap in r²SCAN was typically 30 to 50% narrower than HSE06's, which may itself be too wide.", "With spin–orbit coupling a gap in r²SCAN is usually too narrow, so it needn't be nearer the real one than the gap without."], "structure": {"cell": {"a": 6.661, "c": 16.358}, "sites": [["Na", "9d", 0.5, 0, 0.5], ["Y", "9e", 0.5, 0, 0], ["Pt", "3a", 0, 0, 0], ["O", "6c", 0, 0, 0.2633], ["O", "18h", 0.1526, 0.8474, 0.0678]], "relaxed_in": "r²SCAN", "starting_structure": "a calculated one from the Alexandria database"}, "values": {"electron_mass_mₑ": 0.91, "electron_masses_by_direction_mₑ": {"in the ab plane": 0.8, "along c": 1.2}, "electron_density_of_states_mass_mₑ": 1.9, "effective_density_of_conduction_states_at_300_K_per_cm3": 6.3e+19, "conduction_bottom_at": "zone-boundary point k = (0, 0.5, 1)", "distance_to_the_next_conduction_band_eV": 0.8, "hole_mass_mₑ": 3.0, "hole_masses_by_direction_mₑ": {"in the ab plane": 2.3, "along c": 7.1}, "hole_density_of_states_mass_mₑ": 8.6, "effective_density_of_valence_states_at_300_K_per_cm3": 6.4e+20, "valence_top_at": "zone-boundary point k = (0, 0.5, 1)", "distance_to_the_next_valence_band_eV": 0.01}, "ground_state": {"method": "r²SCAN", "program": "dft", "energy_above_hull_meV_per_atom": 71, "magnetic_order": "none"}, "run_times": {"this_property": ["r²SCAN single point with band energies (15 atoms, 50 k-points, bands at 40 k-points): 14 s on 4 vCPUs (Intel Xeon).", "r²SCAN single point with band energies, 4 runs (15 atoms, 50 k-points): from 11 s (bands at 320 k-points) to 24 s (bands at 219 k-points) on 16 vCPUs, summing to 75 s.", "BoltzTraP2, band interpolation and Boltzmann transport (15 atoms, 4 bands, 499 irreducible k-points): 5 s on 4 vCPUs (Intel Xeon).", "Together these used 21 vCPU-minutes."]}}